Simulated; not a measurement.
{"formula": "K2CrCl3F", "space_group": "Immm", "property": "effective masses", "method": {"name": "r²SCAN+U without spin–orbit coupling or phonons, as the bare bands' conductivity masses, averaged over each edge's carriers at 300 K", "program": "The DFT code and BoltzTraP2 26.3.1", "known_error": "We have no test on magnets, whose masses depend strongly on the functional and the U."}, "notes": ["A carrier's mass is the harmonic mean over directions.", "The distance to the next band is the least at one k-point, among the states within 0.1 eV of the edge.", "The masses are averaged over magnetic domains.", "The moments are held in their order, which a real crystal may have lost at 300 K. Another order, even of nearly the same energy, can halve or double a heavy mass.", "Values are capped at 50 mₑ. A heavier mass is only rough, and the interpolation's noise can make it far too light.", "These masses can depend strongly on the U, and with the same U two codes differed by a quarter in one of our tests. Real carriers in such a crystal may hop as small polarons, which are left out.", "The remaining notes are on the crystal's structure and ground state.", "In our tests on five chlorides and bromides, the gap in r²SCAN with a U was up to 1.5 eV too narrow. We have tested no fluoride, whose gap may be several eV too narrow.", "r²SCAN+U can choose the wrong magnetic order, or give one to a crystal that really has none."], "caution": "Some of these results are doubtful; see the notes after them.", "values": {"electron_mass_mₑ": 2.8, "electron_masses_by_direction_mₑ": {"along b": 1.6, "along a": 2.8, "along c": 12}, "electron_density_of_states_mass_mₑ": 2.9, "effective_density_of_conduction_states_at_300_K_per_cm3": 1.2e+20, "distance_to_the_next_conduction_band_of_its_spin_eV": 1.94, "hole_mass_mₑ": 2.6, "hole_masses_by_direction_mₑ": {"along b": 0.88, "along c": "over 50", "along a": "over 50"}, "hole_density_of_states_mass_mₑ": 8.7, "effective_density_of_valence_states_at_300_K_per_cm3": 6.5e+20, "distance_to_the_next_valence_band_of_its_spin_eV": 1.24}, "structure": {"cell": {"a": 3.985, "b": 5.074, "c": 16.335}, "sites": [["K", "4i", 0, 0, 0.3515], ["Cr", "2a", 0, 0, 0], ["Cl", "2d", 0.5, 0, 0.5], ["Cl", "4i", 0, 0, 0.16], ["F", "2b", 0, 0.5, 0.5]], "relaxed_in": "r²SCAN+U (U = 1 eV on Cr)", "starting_structure": "a calculated one from the Alexandria database"}, "ground_state": {"method": "r²SCAN+U", "program": "dft", "energy_above_hull_meV_per_atom": 5, "magnetic_order": "antiferromagnetic"}, "notes_on_the_results": {"notes": ["Holes: 0.88 mₑ along b, 87 along c and 1400 along a, with a harmonic mean of 2.60. Their density-of-states mass, with all bands and valleys, is 8.73 mₑ. At the edge's own wavevector, the next band of its spin lies 1.30 eV lower. Among the states within 0.1 eV of the edge, that vertical distance falls to about 1.24 eV.", "The gap of these bands, 1.12 eV, is well under HSE06's, 2.64, but HSE06 can overstate the gaps of such compounds, so either may be the nearer.", "The magnetic cell is twice as large as the crystal's primitive cell. That folds the bands, so the next band can be the same one, brought from another wavevector.", "The remaining notes are on the crystal's structure and ground state.", "The lowest calculated mixture of competing phases rests on the fitted energy of Cr, with which that metal's compounds are usually off by 0.1 eV for each of its atoms, and seldom by over 0.3. Alloys and other metal-rich compounds of Cr are left out in r²SCAN+U, and one of them might lower the mixture."]}, "run_times": {"this_property": ["r²SCAN+U single point with band energies, 6 runs (14 atoms, 144 k-points, spin-polarised): from 13 s (bands at 1 k-point) to 64 s (bands at 50 k-points) on 16 vCPUs (Intel Xeon), summing to 4.0 min.", "BoltzTraP2, band interpolation and Boltzmann transport (14 atoms, 4 bands, 564 irreducible k-points): 4 s on 4 vCPUs (Intel Xeon).", "Together these used 65 vCPU-minutes."]}}